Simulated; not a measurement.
{"formula": "NdPS", "space_group": "Pnma", "property": "point defect", "of": {"defect": "Br on S's site", "site": ["S", "4c", 0.4844, 0.25, 0.6894]}, "method": {"name": "HSE06 supercell at one k-point, with the atoms held where r²SCAN left them after a search in PBEsol, and corrected for its size", "program": "VASP 6.6.1, with our DFT code for the band gap and the permittivities, and pydefect 0.10.1 for the correction"}, "notes": ["Charges from +1 to −1 were calculated, in a supercell of 96 atoms whose images lie 11.2 Å apart. There, at one mean-value k-point, away from Γ, VASP relaxed eleven defect structures with PBEsol, and then, with r²SCAN, the best at each charge that the defect held. A relaxation stops, often at its first step in the second functional, once it is predicted to gain under 4 meV more in the first or 8 meV in the second, and that gain is counted. One that runs out of steps may have up to 50 meV left. The size correction (after Kumagai and Oba) uses a static permittivity of 15.6 to 17.6 by axis. Of two sites it is on the one that is lowest at a charge of +1, by 0.15 eV in PBEsol. Its other charges were started only there, and on another site its levels may differ.", "Only the nearest neighbours are listed, so longer bonds may be left out.", "A shallow level's depth isn't the hybrid's own, since the model takes its mass and permittivity from the study in r²SCAN.", "The remaining notes are on the crystal's structure and ground state.", "Nd is calculated as trivalent, with its 4f electrons held in the core, so their moment and levels are left out. Its PAW file is pslibrary's, regenerated with an added f projector that was set by agreement with VASP."], "caution": "Some of these results are doubtful; see the notes after them.", "structure": {"cell": {"a": 5.586, "b": 5.517, "c": 17.196}, "sites": [["Nd", "4c", 0.0164, 0.25, 0.148], ["Nd", "4c", 0.483, 0.25, 0.8626], ["P", "8d", 0.1949, 0.5451, 0.9972], ["S", "4c", 0.0124, 0.25, 0.3175], ["S", "4c", 0.4844, 0.25, 0.6894]], "relaxed_in": "r²SCAN", "starting_structure": "a calculated one from the Materials Project"}, "values": {"host_band_gap_eV": 0.76, "stable_charges": [1, 0], "transition_levels": [{"charges": "+1/0", "above_valence_band_eV": 0.75, "below_conduction_band_eV": 0.02, "kind": "shallow donor"}]}, "ground_state": {"method": "r²SCAN", "program": "our DFT code", "energy_above_hull_meV_per_atom": 0, "magnetic_order_without_4f_moments": "none"}, "notes_on_the_results": {"notes": ["VASP then ran HSE06 on two of the defect's structures and on the perfect cell, with the atoms held. Those are the states that were stable in r²SCAN or might become so, and the hybrid hasn't tested any other charge. The valence-band top is the perfect cell's highest level, moved by r²SCAN's step from its k-point to the true top, and the gap of 0.8 eV is HSE06's by our DFT code. The 4f electrons of Nd are held in the core, so any band edge, level or trapping that they would bring is left out.", "As the Fermi level rises through the gap, the defect's charge goes from +1 to 0. (+1/0) is shallow: no deeper state of its electron was found, and a hydrogen-like model with a calculated band mass of 0.32 free-electron masses binds it by roughly 0.016 eV. No negative state was found to be stable in the gap.", "Counting from the valence-band top, the study from r²SCAN's energies, in the same gap, has (+1/0) shallow, about 0.016 eV from the conduction-band bottom by a hydrogen-like model.", "At a charge of +1, it has 5 Nd at 2.97 to 3.13 Å and 4 S at 3.43 to 3.46 Å, where S had 5 Nd at 2.85 to 2.98 Å and 4 S at 3.49 to 3.53 Å.", "In HSE06 some of the charge is in a band at a charge of 0, so that state is left out.", "At a charge of −1 the extra electrons spread widely from each of the search's usual starting structures that settled in PBEsol, whose conduction band lies too low. So four distorted starting structures were relaxed again at a k-point where that band lies 0.51 eV higher. None gave a settled structure with those electrons localised in the gap. A DX centre isn't ruled out.", "These further numbers aren't settled. A state at a charge of 0 isn't counted, since some of the charge is in a band. If it is counted, then by HSE06's own states, at +1 and 0, (+1/0) lies 0.27 eV inside the conduction band. The energy of so spread an electron depends on the cell. At its one k-point, the perfect crystal's lowest empty level lies 0.45 eV above the conduction-band bottom, and the electron gains up to 0.06 eV by exchange with itself.", "The remaining notes are on the crystal's structure and ground state.", "Learned potentials relaxed some other structures of this formula and put them higher, and DFT didn't calculate them, so one may still be lower.", "In r²SCAN, a gap as narrow as this crystal's is often half the real one, or less."], "on_the_method": {"known_error": "Twenty donors' levels were 0.13 eV from measured ones on average, but the eight deeper than 0.1 eV were 0.3 off and the worst 1.2."}}, "run_times": {"this_property": ["Our DFT code, r²SCAN single point (24 atoms, 18 k-points): 12 s on 4 vCPUs (AMD EPYC).", "Our DFT code, HSE06 single point with band energies (24 atoms, 36 k-points, bands at 5 k-points): 7.1 min on 32 vCPUs (AMD EPYC).", "Our DFT code, r²SCAN single point with band energies (24 atoms, 36 k-points, bands at 4 k-points): 25 s on 4 vCPUs (AMD EPYC).", "Our DFT code, r²SCAN DFPT Γ-point phonons, permittivity and Born charges with their ground state (24 atoms, 50 k-points, 6×6×6 k-mesh for the field's response in a reduced basis): 22 min on 16 vCPUs (AMD EPYC).", "pydefect, finite-size charge corrections, 19 runs: 2 to 4 s each on 4 vCPUs (AMD EPYC), summing to 47 s.", "Its runs, timed or not, include those on the perfect crystal, and the semilocal search for the defect's structures."]}}